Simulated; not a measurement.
{"formula": "HfRu4Ga3", "space_group": "Pmmm", "property": "Bader charges", "method": {"name": "r²SCAN, with Bader's analysis of the density", "program": "our DFT code", "known_error": "In our tests on over 100 crystals, our DFT code's and VASP's mean charges of an element differed by 0.01 e in the median, and by about 0.3 e at most, in perchlorates, where our DFT code's match a calculation with all the electrons."}, "notes": ["Sites are numbered by element in the order of the structure's list, and are given only where an element's atoms differ by 0.05 e or more.", "A Bader charge is not an oxidation state: in a salt it's usually smaller, and in an alloy it also counts how the atoms share the space.", "Our own script averages the atoms' charges, and gives any maximum of the density on a bond between two like atoms of a non-metal or metalloid to those atoms.", "Electrons between the atoms, as in an electride, count as an atom's unless the density has a maximum there.", "The values leave out spin–orbit coupling."], "values": {"mean_charges_e": {"Hf": 1.62, "Ru": -0.74, "Ga": 0.45}, "charges_of_unlike_sites_e": {"Ru1": -0.95, "Ru2": -0.54, "Ru3": -0.74, "Ga1": 0.53, "Ga2": 0.41}, "mean_basin_volumes_Å3": {"Hf": 11.6, "Ru": 17.1, "Ga": 11.6}}, "structure": {"cell": {"a": 3.124, "b": 4.295, "c": 8.537}, "sites": [["Hf", "1a", 0, 0, 0], ["Ru", "1f", 0.5, 0.5, 0], ["Ru", "1h", 0.5, 0.5, 0.5], ["Ru", "2s", 0.5, 0, 0.2609], ["Ga", "1c", 0, 0, 0.5], ["Ga", "2r", 0, 0.5, 0.2516]], "relaxed_in": "r²SCAN", "starting_structure": "a calculated one from the Alexandria database"}, "ground_state": {"method": "r²SCAN", "program": "our DFT code", "energy_above_hull_meV_per_atom": 34, "magnetic_order": "none"}, "run_times": {"this_property": ["Our DFT code, r²SCAN single point with Bader charges (8 atoms, 704 k-points): 37 s on 4 vCPUs (AMD EPYC)."]}}